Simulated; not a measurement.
{"formula": "BaSrCa2Ni", "space_group": "P4/mmm", "property": "optical response and colour of a metal", "method": {"name": "r²SCAN", "program": "dft", "known_error": "In our tests on 21 metals, its reflectance near 633 nm missed the measured one by 4 percentage points in the median, but by 19 to 28 in copper, TiN and AuAl₂, and in an earlier test by 38 in VN."}, "notes": ["The spectrum is that of independent particles, without local fields or spin–orbit coupling. The free electrons' damping isn't calculated, but taken as 0.1 eV. The transitions between bands are smeared by 0.1 eV, and their lifetimes, which would smooth peaks and dips, are left out.", "A reflectance is a flat surface's at normal incidence, and the colour is that of its mirror reflection in daylight. They and ε are means over polarisations. The film is free-standing and has that mean ε, and the sunlight is AM1.5G. The sphere is far smaller than the wavelength, and a value for a range is a mean over photon energy. The dip is the lowest clear local minimum from 390 to 750 nm, and its place is only rough.", "These are the figures of the magnetic order that is given, and can change much with that order. The plasma energy and colour can be far off if the moments are false.", "The lowest plasmon is taken as the first energy at which ε₁ rises through zero with an ε₂ under 2, or under 5 if that zero is sharp. The strongest peak of energy loss can lie far higher.", "The remaining notes are on the crystal's structure and ground state.", "r²SCAN can give a metal moments that are too large, or that the real one lacks, and can choose the wrong order."], "values": {"unscreened_plasma_energy_of_free_electrons_eV": 2.48, "polarisation_of_plasmon_and_onset": "none, as they are those of the mean ε", "lowest_plasmon_eV": 4.79, "interband_onset_eV": null, "width_of_clear_window_above_plasmon_eV": 0.0, "reflectance_percent": {"450 nm": 55, "550 nm": 48, "633 nm": 52, "650 nm": 54}, "permittivity_at_633_nm": {"ε1": -3.9, "ε2": 9.4}, "dip_in_reflectance": {"wavelength_nm": 570, "reflectance_percent": 47}, "interband_ε2": {"0.5 eV": 34, "0.75 eV": 28, "1 eV": 21, "1.25 eV": 21, "1.5 eV": 15, "2 eV": 8.9, "3 eV": 4.6, "5 eV": 1.9}, "plasmonic_quality_−ε1/ε2_at_633_nm": 0.42, "colour_CIELAB": {"L*": 75, "a*": 2, "b*": -5, "C*": 5}, "sunlight_absorbed_by_an_opaque_piece_percent": 45, "daylight_through_a_10_nm_film_percent": 42, "width_of_hyperbolic_range_eV": 0.0, "absorption_of_a_small_sphere_in_water_um2_per_um3": {"400 to 700 nm": 38, "700 to 1350 nm": 8.5}, "mean_interband_ε2_from_800_to_2500_nm": 23}, "structure": {"cell": {"a": 5.789, "c": 5.949}, "sites": [["Ba", "1a", 0, 0, 0], ["Sr", "1c", 0.5, 0.5, 0], ["Ca", "2e", 0, 0.5, 0.5], ["Ni", "1d", 0.5, 0.5, 0.5]], "relaxed_in": "r²SCAN", "starting_structure": "a calculated one from the Alexandria database"}, "ground_state": {"method": "r²SCAN", "program": "dft", "energy_above_hull_meV_per_atom": 78, "magnetic_order": "ferromagnetic"}, "notes_on_the_results": {"notes": ["The mean ε₁ first rises through zero at 1.02 eV, but with an ε₂ of 22 that is too damped to count as a plasmon. The lowest zero that is sharp, or has little loss, is the plasmon at 4.79 eV. By axis, the lowest plasmons are: 4.80 eV across c and 4.78 eV (a zero at 0.67 eV is too damped) along c.", "Up to 8 eV, the mean ε₂ of the transitions between bands has a local peak of 2.7 at 6.0 eV. It is already over 1 at 0.3 eV, the lowest energy that is looked at, so no onset is given. It is over 1 at the plasmon, so no clear window, in which it would stay under 1, opens there.", "Between 0.5 and 5 eV, a small sphere of it in water absorbs with its most prominent peak at 3.72 eV, where its cross-section for each volume is 127 μm² per μm³ and ε is −2.3 + 2.5i. The sphere's plasmon needs ε₁ near −3.5 and a small ε₂.", "From 0.68 eV to 1.27 eV, ε₁ is negative for one polarisation and positive for another. But to count as hyperbolic it has to be larger in size than ε₂ in both, and no such range is 0.05 eV wide. Within that stretch it comes nearest at 0.76 eV, where ε is −4.1 + 32i across c and 2.0 + 25i along c."]}, "run_times": {"this_property": ["r²SCAN single point with independent-particle optics (5 atoms, 432 k-points, 108 bands, k·p interpolation between the k-points, spin-polarised): 2.5 min on 4 vCPUs (AMD EPYC)."]}}